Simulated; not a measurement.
{"material": "amorphous Si₀.₉Hf₀.₁O₂ on Si", "family": "amorphous insulators on silicon, germanium and other cubic channels", "design": {"channel": "Si", "host": "Si", "guest": "Hf", "share": 0.1, "nitrogen": 0}, "what": "one periodic stack of amorphous Si₀.₉Hf₀.₁O₂ and Si(001), with two interfaces", "formula": "Hf4O100Si126", "method": "A stack is periodic, with two abrupt interfaces on Si(001), and has no native oxide, interlayer, hydrogen or fixed charge. The insulator has just enough extra anions to take the electrons of the faces' cut bonds. The insulator was melted and quenched between the faces by the learned potential PET-MAD, with every mass set to 25 u, under restraints that keep the channel whole, its back bonds free of anions, the anions apart and the film unpolarised. Then r²SCAN relaxed it for up to about eight steps at one k-point, with the channel's inner planes held, and lined up the two sides by the potentials at their atoms. The insulator's edges are medians over 6 cells of the glass alone, which PET-MAD quenched and r²SCAN relaxed. They are from PBE0 with 1/ε∞ of exact exchange, in one snapshot of PET-MAD's zero-point and 300 K vibrations. The channel's edges are HSE06's at r²SCAN's lattice, with the valence edge raised as spin–orbit coupling raises r²SCAN's. The code is our DFT code, but for the channel's lattice and spin–orbit shift and the glass's ε∞, which are VASP's.", "check_against_measurements": {"summary": "This method failed its check, against internal photoemission from one group on 12 channels and photoemission from seven groups on silicon. Between channels, a change in the insulator's conduction edge over the channel's valence edge was 0.68 eV off (root mean square), where 0.5 was allowed and predicting no change gives 0.70. A change of insulator was 0.69 eV off for electrons, against 0.64, and 0.87 for holes, against 0.92. Without silica, both were about twice as far off as predicting no change. Against internal photoemission, the conduction edges of insulators other than silica lay 0.5 eV too low on silicon, on average, and 0.5 eV too high on germanium. Barriers for holes were 0.7 eV too high on average, and Al₂O₃'s and HfO₂'s on silicon 0.9 to 2.3 eV too high. Nine of the alloy channels weren't compared, SiGe among them. The channel's gap, which the barrier for electrons subtracts, is unchecked, as are the density, the permittivity and the bonds.", "properties": {}}, "caveats": ["The potential feels no long-range field, and it sets where the ions near the interface end up, and so the interface's dipole. Melting eight pairs again in r²SCAN moved their mean barriers by up to 0.7 eV, and the standard errors leave that out.", "A stack has a gap if r²SCAN gives it over 0.3 eV at its one k-point. The others are averaged in, and the mean is unsound if they are the majority.", "By our own rule, a cell is partly crystallised if its cations' strongest Bragg peak is over half a perfect crystal's. Glassy ones have 0.15 to 0.4 of it, and some lie between.", "The hybrid's gaps of these glasses can miss those of real films by about 2 eV either way. Silica's is 9.9 eV against a measured 8.9 (Afanas'ev and Stesmans, 2000)."], "against_photoemission": "This very pair wasn't compared. In the check's SiO₂ on Si, the insulator's conduction edge over the channel's valence edge is 0.11 eV below the median of 3 series of measurements (whose values span 0.2 eV), and the barrier for holes is 1.13 eV above the median of 5 series of measurements (whose values span 0.5 eV). This design may miss by another amount.", "this_stack": {"electron_barrier_ev": 2.56, "hole_barrier_ev": 5.455, "r2scan_gap_at_one_k_point_ev": 1.039}, "mean_of_all_stacks": {"electron_barrier_ev": 2.596, "hole_barrier_ev": 5.419, "percent_with_a_gap": 80.0}, "partly_crystallised": false, "strongest_bragg_peak_of_the_cations": 0.285, "mean_atom_of_the_channel_faces": {"bonds_to_insulator_anions": 2.062, "bonds_to_insulator_cations": 0.0, "bonds_along_the_face": 0.0, "share_with_under_four_bonds": 0.0}, "largest_force_left_ev_angstrom": 0.082, "quench_ps": 13.8, "structure_from_learned_potential": {"lattice_angstrom": [[10.88, 0.0, 0.0], [0.0, 10.88, 0.0], [0.0, 0.0, 32.378]], "sites_fractional": [["Si", 0.9405, 0.9896, 0.4281], ["Si", 0.2706, 0.2573, 0.4199], ["Si", 0.9762, 0.4757, 0.4225], ["Si", 0.2676, 0.7852, 0.4213], ["Si", 0.4745, 0.9903, 0.4196], ["Si", 0.766, 0.2812, 0.4111], ["Si", 0.4647, 0.4817, 0.4195], ["Si", 0.7636, 0.757, 0.4195], ["Si", 0.1212, 0.3688, 0.3814], ["Si", 0.3717, 0.1229, 0.375], ["Si", 0.1132, 0.891, 0.385], ["Si", 0.3647, 0.6325, 0.3797], ["Si", 0.6181, 0.3906, 0.3759], ["Si", 0.8682, 0.1262, 0.376], ["Si", 0.6214, 0.8745, 0.3807], ["Si", 0.8801, 0.6236, 0.3786], ["Si", 0.0018, 0.2476, 0.3364], ["Si", 0.2416, 0.9982, 0.3366], ["Si", 0.0044, 0.755, 0.3385], ["Si", 0.2448, 0.4988, 0.3379], ["Si", 0.5013, 0.2511, 0.3357], ["Si", 0.7444, 0.9966, 0.3361], ["Si", 0.4985, 0.7487, 0.3373], ["Si", 0.7519, 0.506, 0.3352], ["Si", 0.125, 0.125, 0.294], ["Si", 0.375, 0.375, 0.294], ["Si", 0.125, 0.625, 0.294], ["Si", 0.375, 0.875, 0.294], ["Si", 0.625, 0.125, 0.294], ["Si", 0.875, 0.375, 0.294], ["Si", 0.625, 0.625, 0.294], ["Si", 0.875, 0.875, 0.294], ["Si", 0.0, 0.0, 0.252], ["Si", 0.25, 0.25, 0.252], ["Si", 0.0, 0.5, 0.252], ["Si", 0.25, 0.75, 0.252], ["Si", 0.5, 0.0, 0.252], ["Si", 0.75, 0.25, 0.252], ["Si", 0.5, 0.5, 0.252], ["Si", 0.75, 0.75, 0.252], ["Si", 0.125, 0.375, 0.21], ["Si", 0.375, 0.125, 0.21], ["Si", 0.125, 0.875, 0.21], ["Si", 0.375, 0.625, 0.21], ["Si", 0.625, 0.375, 0.21], ["Si", 0.875, 0.125, 0.21], ["Si", 0.625, 0.875, 0.21], ["Si", 0.875, 0.625, 0.21], ["Si", 0.0, 0.25, 0.168], ["Si", 0.25, 0.0, 0.168], ["Si", 0.0, 0.75, 0.168], ["Si", 0.25, 0.5, 0.168], ["Si", 0.5, 0.25, 0.168], ["Si", 0.75, 0.0, 0.168], ["Si", 0.5, 0.75, 0.168], ["Si", 0.75, 0.5, 0.168], ["Si", 0.125, 0.125, 0.126], ["Si", 0.375, 0.375, 0.126], ["Si", 0.125, 0.625, 0.126], ["Si", 0.375, 0.875, 0.126], ["Si", 0.625, 0.125, 0.126], ["Si", 0.875, 0.375, 0.126], ["Si", 0.625, 0.625, 0.126], ["Si", 0.875, 0.875, 0.126], ["Si", 0.0027, 0.9993, 0.0839], ["Si", 0.2519, 0.2489, 0.0828], ["Si", 0.0016, 0.4939, 0.0849], ["Si", 0.2592, 0.7483, 0.0825], ["Si", 0.4992, 0.9948, 0.0824], ["Si", 0.7538, 0.2507, 0.0837], ["Si", 0.5035, 0.4956, 0.0837], ["Si", 0.7576, 0.7433, 0.085], ["Si", 0.1249, 0.3735, 0.0411], ["Si", 0.3765, 0.1256, 0.0391], ["Si", 0.1354, 0.8809, 0.0421], ["Si", 0.3833, 0.6173, 0.0391], ["Si", 0.6428, 0.3873, 0.0422], ["Si", 0.8806, 0.1238, 0.0416], ["Si", 0.6337, 0.8641, 0.0432], ["Si", 0.8736, 0.6093, 0.0429], ["Si", 0.021, 0.2304, 0.999], ["Si", 0.2277, 0.0262, 0.9944], ["Si", 0.0195, 0.7315, 0.0097], ["Si", 0.2211, 0.5236, 0.0], ["Si", 0.5318, 0.2416, 0.0061], ["Si", 0.7293, 0.0182, 0.004], ["Si", 0.5472, 0.7098, 0.0012], ["Si", 0.7609, 0.5152, 0.9824], ["O", 0.7086, 0.4682, 0.7511], ["Si", 0.9828, 0.7633, 0.8484], ["O", 0.136, 0.4971, 0.879], ["O", 0.3552, 0.1769, 0.9046], ["Si", 0.0024, 0.5546, 0.5158], ["O", 0.9494, 0.797, 0.9704], ["Si", 0.8489, 0.3066, 0.9263], ["O", 0.0262, 0.5238, 0.4668], ["O", 0.3776, 0.4067, 0.7491], ["Si", 0.2217, 0.1303, 0.5086], ["O", 0.9672, 0.2865, 0.9561], ["Si", 0.4943, 0.97, 0.6401], ["O", 0.8461, 0.9453, 0.5438], ["O", 0.6534, 0.6696, 0.623], ["O", 0.9097, 0.0222, 0.6143], ["O", 0.4611, 0.467, 0.5485], ["Si", 0.6024, 0.1635, 0.4821], ["O", 0.1317, 0.3245, 0.6726], ["O", 0.7646, 0.7606, 0.9158], ["Si", 0.3375, 0.1693, 0.5936], ["O", 0.5499, 0.3096, 0.8794], ["Si", 0.2563, 0.5207, 0.9069], ["O", 0.1281, 0.64, 0.9909], ["O", 0.3691, 0.3121, 0.6014], ["O", 0.2511, 0.2067, 0.4663], ["Si", 0.7684, 0.0935, 0.7346], ["Si", 0.0011, 0.2779, 0.5527], ["Si", 0.0976, 0.2153, 0.6406], ["O", 0.7948, 0.1746, 0.9115], ["Si", 0.2786, 0.5196, 0.7574], ["O", 0.029, 0.1184, 0.672], ["O", 0.4011, 0.9334, 0.8826], ["Si", 0.5498, 0.6569, 0.8189], ["Si", 0.352, 0.7882, 0.776], ["O", 0.2004, 0.9899, 0.4962], ["Si", 0.008, 0.1529, 0.7789], ["O", 0.4328, 0.8951, 0.7528], ["O", 0.0161, 0.27, 0.6028], ["O", 0.3804, 0.8805, 0.4325], ["O", 0.6235, 0.9314, 0.6179], ["O", 0.4132, 0.1461, 0.753], ["Si", 0.3059, 0.0429, 0.8943], ["O", 0.9932, 0.4218, 0.5398], ["O", 0.0004, 0.4396, 0.8153], ["O", 0.7222, 0.9581, 0.875], ["O", 0.8887, 0.0735, 0.7638], ["O", 0.052, 0.2635, 0.7487], ["Si", 0.9146, 0.3342, 0.8352], ["O", 0.6885, 0.0821, 0.5123], ["O", 0.9824, 0.2045, 0.8255], ["Si", 0.9998, 0.7603, 0.6437], ["Si", 0.4306, 0.2842, 0.7733], ["Hf", 0.1858, 0.8157, 0.5196], ["O", 0.3711, 0.4549, 0.8859], ["O", 0.036, 0.8979, 0.8393], ["O", 0.9946, 0.7233, 0.8967], ["O", 0.0602, 0.6656, 0.8223], ["O", 0.1604, 0.4853, 0.7301], ["Si", 0.5417, 0.4348, 0.5084], ["Si", 0.1091, 0.5276, 0.8307], ["O", 0.4408, 0.0796, 0.612], ["Si", 0.7278, 0.6329, 0.5064], ["O", 0.3275, 0.1407, 0.5445], ["Si", 0.429, 0.4459, 0.5969], ["O", 0.2121, 0.7386, 0.4642], ["O", 0.6116, 0.7348, 0.8561], ["O", 0.7658, 0.4862, 0.6584], ["O", 0.8926, 0.3676, 0.8832], ["Hf", 0.71, 0.8011, 0.5893], ["O", 0.2811, 0.6678, 0.9076], ["O", 0.5787, 0.5906, 0.6961], ["O", 0.5333, 0.5115, 0.8298], ["O", 0.1245, 0.1288, 0.9838], ["O", 0.6617, 0.7327, 0.5363], ["O", 0.3255, 0.7885, 0.5553], ["O", 0.8682, 0.5768, 0.9513], ["O", 0.3838, 0.3058, 0.8208], ["O", 0.6272, 0.1272, 0.9998], ["O", 0.5754, 0.2922, 0.7798], ["O", 0.6194, 0.6753, 0.7748], ["O", 0.572, 0.0949, 0.9169], ["O", 0.9218, 0.0551, 0.4741], ["O", 0.5024, 0.0229, 0.6871], ["Si", 0.4961, 0.2217, 0.9154], ["O", 0.8038, 0.6501, 0.7172], ["Si", 0.8708, 0.5484, 0.6869], ["O", 0.264, 0.9753, 0.9431], ["O", 0.5051, 0.0693, 0.4618], ["Si", 0.6321, 0.5473, 0.6507], ["O", 0.1389, 0.7612, 0.63], ["O", 0.9697, 0.8736, 0.6745], ["O", 0.8706, 0.626, 0.5192], ["O", 0.9639, 0.6265, 0.6588], ["O", 0.6396, 0.035, 0.7517], ["O", 0.4916, 0.5081, 0.4681], ["O", 0.4896, 0.2873, 0.9598], ["Hf", 0.3611, 0.8146, 0.925], ["O", 0.1101, 0.2089, 0.529], ["Si", 0.7319, 0.8096, 0.8702], ["O", 0.8804, 0.196, 0.5399], ["O", 0.411, 0.8469, 0.6414], ["Si", 0.894, 0.7126, 0.9335], ["O", 0.2489, 0.4698, 0.9538], ["O", 0.7509, 0.3859, 0.954], ["O", 0.4202, 0.726, 0.8151], ["O", 0.2385, 0.8592, 0.7978], ["Si", 0.4603, 0.3974, 0.8517], ["O", 0.4927, 0.7876, 0.9618], ["O", 0.6398, 0.6069, 0.9809], ["Si", 0.4949, 0.0248, 0.7368], ["O", 0.8671, 0.3743, 0.4319], ["O", 0.8016, 0.04, 0.6892], ["O", 0.7564, 0.9803, 0.956], ["O", 0.8586, 0.8651, 0.4349], ["O", 0.2061, 0.0421, 0.8585], ["O", 0.5435, 0.2855, 0.5027], ["O", 0.6778, 0.4937, 0.5137], ["Si", 0.9269, 0.0143, 0.6642], ["Si", 0.6724, 0.6018, 0.7355], ["Si", 0.0725, 0.3736, 0.7155], ["Si", 0.8367, 0.0742, 0.5154], ["O", 0.2127, 0.1447, 0.6201], ["O", 0.5504, 0.4489, 0.6263], ["O", 0.7866, 0.3284, 0.8106], ["O", 0.2368, 0.513, 0.8056], ["O", 0.0983, 0.6526, 0.5338], ["O", 0.3434, 0.557, 0.6127], ["O", 0.3181, 0.6643, 0.7479], ["O", 0.9056, 0.7928, 0.6019], ["O", 0.371, 0.3668, 0.4225], ["O", 0.0846, 0.9155, 0.5625], ["O", 0.9405, 0.4374, 0.709], ["O", 0.7568, 0.2417, 0.732], ["O", 0.711, 0.6806, 0.4591], ["O", 0.8379, 0.7708, 0.8375], ["Hf", 0.3066, 0.7329, 0.6113], ["Si", 0.7109, 0.3327, 0.7682], ["Si", 0.9515, 0.9268, 0.5789], ["O", 0.121, 0.058, 0.783], ["Si", 0.154, 0.9627, 0.8189], ["Si", 0.7138, 0.0512, 0.9144], ["O", 0.698, 0.2083, 0.4478]]}, "structure_after_r2scan": {"lattice_angstrom": [[10.88, 0.0, 0.0], [0.0, 10.88, 0.0], [0.0, 0.0, 32.378]], "sites_fractional": [["Si", 0.9401, 0.9863, 0.4267], ["Si", 0.2678, 0.2578, 0.4185], ["Si", 0.9751, 0.478, 0.4205], ["Si", 0.2688, 0.7853, 0.4203], ["Si", 0.4729, 0.9911, 0.4176], ["Si", 0.7668, 0.2817, 0.4111], ["Si", 0.4634, 0.4791, 0.4193], ["Si", 0.7635, 0.756, 0.4174], ["Si", 0.121, 0.3711, 0.3808], ["Si", 0.3696, 0.1238, 0.374], ["Si", 0.1134, 0.8901, 0.3847], ["Si", 0.3659, 0.6318, 0.3797], ["Si", 0.6171, 0.389, 0.3764], ["Si", 0.8682, 0.1262, 0.3761], ["Si", 0.6213, 0.8757, 0.3803], ["Si", 0.8791, 0.6238, 0.3768], ["Si", 0.0019, 0.2478, 0.3361], ["Si", 0.241, 0.9975, 0.336], ["Si", 0.0043, 0.7552, 0.3376], ["Si", 0.2461, 0.4991, 0.3374], ["Si", 0.501, 0.2513, 0.3354], ["Si", 0.745, 0.9968, 0.3357], ["Si", 0.4989, 0.7486, 0.3369], ["Si", 0.7503, 0.5039, 0.3348], ["Si", 0.125, 0.125, 0.294], ["Si", 0.375, 0.375, 0.294], ["Si", 0.125, 0.625, 0.294], ["Si", 0.375, 0.875, 0.294], ["Si", 0.625, 0.125, 0.294], ["Si", 0.875, 0.375, 0.294], ["Si", 0.625, 0.625, 0.294], ["Si", 0.875, 0.875, 0.294], ["Si", 0.0, 0.0, 0.252], ["Si", 0.25, 0.25, 0.252], ["Si", 0.0, 0.5, 0.252], ["Si", 0.25, 0.75, 0.252], ["Si", 0.5, 0.0, 0.252], ["Si", 0.75, 0.25, 0.252], ["Si", 0.5, 0.5, 0.252], ["Si", 0.75, 0.75, 0.252], ["Si", 0.125, 0.375, 0.21], ["Si", 0.375, 0.125, 0.21], ["Si", 0.125, 0.875, 0.21], ["Si", 0.375, 0.625, 0.21], ["Si", 0.625, 0.375, 0.21], ["Si", 0.875, 0.125, 0.21], ["Si", 0.625, 0.875, 0.21], ["Si", 0.875, 0.625, 0.21], ["Si", 0.0, 0.25, 0.168], ["Si", 0.25, 0.0, 0.168], ["Si", 0.0, 0.75, 0.168], ["Si", 0.25, 0.5, 0.168], ["Si", 0.5, 0.25, 0.168], ["Si", 0.75, 0.0, 0.168], ["Si", 0.5, 0.75, 0.168], ["Si", 0.75, 0.5, 0.168], ["Si", 0.125, 0.125, 0.126], ["Si", 0.375, 0.375, 0.126], ["Si", 0.125, 0.625, 0.126], ["Si", 0.375, 0.875, 0.126], ["Si", 0.625, 0.125, 0.126], ["Si", 0.875, 0.375, 0.126], ["Si", 0.625, 0.625, 0.126], ["Si", 0.875, 0.875, 0.126], ["Si", 0.002, 0.0009, 0.0841], ["Si", 0.2505, 0.2495, 0.0829], ["Si", 0.0001, 0.4961, 0.0856], ["Si", 0.2587, 0.7484, 0.0827], ["Si", 0.4992, 0.9942, 0.0824], ["Si", 0.7521, 0.2509, 0.0837], ["Si", 0.5054, 0.4939, 0.0837], ["Si", 0.7586, 0.7424, 0.0849], ["Si", 0.121, 0.3756, 0.0419], ["Si", 0.3748, 0.125, 0.0393], ["Si", 0.134, 0.8814, 0.0423], ["Si", 0.383, 0.616, 0.0398], ["Si", 0.6413, 0.3846, 0.0404], ["Si", 0.8785, 0.1249, 0.0415], ["Si", 0.6335, 0.863, 0.0432], ["Si", 0.8761, 0.6103, 0.0425], ["Si", 0.0152, 0.2361, 0.9989], ["Si", 0.221, 0.0327, 0.9968], ["Si", 0.0219, 0.7317, 0.0095], ["Si", 0.2205, 0.523, 0.0012], ["Si", 0.5304, 0.2361, 0.0057], ["Si", 0.7299, 0.0159, 0.0038], ["Si", 0.5469, 0.7077, 0.0018], ["Si", 0.7574, 0.5078, 0.9853], ["O", 0.658, 0.4517, 0.741], ["Si", 0.9848, 0.7537, 0.8497], ["O", 0.136, 0.49, 0.8801], ["O", 0.3585, 0.1638, 0.9043], ["Si", 0.9987, 0.5548, 0.5138], ["O", 0.9494, 0.7923, 0.9698], ["Si", 0.8445, 0.3062, 0.9254], ["O", 0.0238, 0.5291, 0.4648], ["O", 0.3843, 0.4008, 0.7504], ["Si", 0.2155, 0.1292, 0.507], ["O", 0.9645, 0.2893, 0.9549], ["Si", 0.4858, 0.9632, 0.638], ["O", 0.841, 0.9406, 0.5425], ["O", 0.6623, 0.6693, 0.6176], ["O", 0.906, 0.0227, 0.6112], ["O", 0.4647, 0.4669, 0.5483], ["Si", 0.6023, 0.1641, 0.481], ["O", 0.1246, 0.3283, 0.6707], ["O", 0.7649, 0.7524, 0.9157], ["Si", 0.3338, 0.1696, 0.5914], ["O", 0.5495, 0.3019, 0.8788], ["Si", 0.2552, 0.51, 0.9089], ["O", 0.136, 0.6459, 0.9895], ["O", 0.3791, 0.3074, 0.6014], ["O", 0.2393, 0.2038, 0.4642], ["Si", 0.7656, 0.0902, 0.7319], ["Si", 0.9931, 0.2768, 0.5503], ["Si", 0.0905, 0.2211, 0.6379], ["O", 0.7968, 0.171, 0.9108], ["Si", 0.283, 0.5123, 0.7584], ["O", 0.0227, 0.1229, 0.6688], ["O", 0.387, 0.9087, 0.8908], ["Si", 0.5437, 0.6525, 0.8199], ["Si", 0.3507, 0.7844, 0.7756], ["O", 0.1984, 0.987, 0.496], ["Si", 0.9981, 0.1458, 0.7769], ["O", 0.4319, 0.8896, 0.7514], ["O", 0.0069, 0.2751, 0.6006], ["O", 0.3801, 0.8819, 0.4321], ["O", 0.6147, 0.9269, 0.6151], ["O", 0.4145, 0.1411, 0.752], ["Si", 0.3032, 0.0304, 0.8976], ["O", 0.9869, 0.4197, 0.5363], ["O", 0.0139, 0.426, 0.815], ["O", 0.7273, 0.952, 0.875], ["O", 0.8897, 0.0587, 0.7578], ["O", 0.0496, 0.2536, 0.7466], ["Si", 0.9053, 0.3398, 0.8325], ["O", 0.6828, 0.0758, 0.5112], ["O", 0.9461, 0.201, 0.8203], ["Si", 0.9933, 0.7625, 0.6439], ["Si", 0.4331, 0.2758, 0.7747], ["Hf", 0.1851, 0.8113, 0.5182], ["O", 0.3666, 0.4383, 0.8881], ["O", 0.0421, 0.8876, 0.8422], ["O", 0.9941, 0.7099, 0.8974], ["O", 0.0611, 0.6564, 0.8228], ["O", 0.1648, 0.4739, 0.7316], ["Si", 0.543, 0.4344, 0.5077], ["Si", 0.1145, 0.5204, 0.8318], ["O", 0.4272, 0.0693, 0.6096], ["Si", 0.7266, 0.6321, 0.504], ["O", 0.3229, 0.1471, 0.5421], ["Si", 0.4316, 0.4443, 0.5965], ["O", 0.2162, 0.736, 0.4635], ["O", 0.6149, 0.729, 0.8548], ["O", 0.7652, 0.4914, 0.6594], ["O", 0.8827, 0.3661, 0.8809], ["Hf", 0.7074, 0.8057, 0.5842], ["O", 0.2853, 0.6555, 0.909], ["O", 0.5792, 0.6149, 0.6915], ["O", 0.5232, 0.5078, 0.8311], ["O", 0.1196, 0.135, 0.9848], ["O", 0.6563, 0.7336, 0.5325], ["O", 0.3215, 0.784, 0.5554], ["O", 0.8669, 0.569, 0.9529], ["O", 0.3798, 0.2981, 0.8212], ["O", 0.6272, 0.1236, 0.998], ["O", 0.5779, 0.2753, 0.7849], ["O", 0.6092, 0.665, 0.7748], ["O", 0.5752, 0.0874, 0.9157], ["O", 0.9194, 0.0507, 0.4735], ["O", 0.4952, 0.0182, 0.6848], ["Si", 0.4973, 0.2129, 0.9151], ["O", 0.7998, 0.6348, 0.7241], ["Si", 0.8681, 0.5478, 0.69], ["O", 0.2499, 0.9797, 0.9461], ["O", 0.5045, 0.0751, 0.4588], ["Si", 0.635, 0.5561, 0.6484], ["O", 0.1324, 0.7576, 0.63], ["O", 0.965, 0.8803, 0.6731], ["O", 0.8686, 0.6294, 0.5182], ["O", 0.958, 0.6343, 0.6636], ["O", 0.638, 0.0283, 0.7482], ["O", 0.4912, 0.5089, 0.4679], ["O", 0.4889, 0.2803, 0.9591], ["Hf", 0.3353, 0.8029, 0.9354], ["O", 0.1019, 0.2029, 0.5283], ["Si", 0.734, 0.8032, 0.8702], ["O", 0.8725, 0.1935, 0.5383], ["O", 0.4047, 0.8389, 0.6406], ["Si", 0.8926, 0.7029, 0.9344], ["O", 0.243, 0.4606, 0.9556], ["O", 0.7457, 0.3829, 0.9529], ["O", 0.4171, 0.7273, 0.8158], ["O", 0.2351, 0.8579, 0.7948], ["Si", 0.4559, 0.3893, 0.8528], ["O", 0.4863, 0.7832, 0.9627], ["O", 0.6394, 0.6064, 0.9812], ["Si", 0.4922, 0.0188, 0.7346], ["O", 0.8679, 0.3761, 0.4312], ["O", 0.7935, 0.0483, 0.6846], ["O", 0.7598, 0.9764, 0.956], ["O", 0.86, 0.8606, 0.4346], ["O", 0.2135, 0.0343, 0.8585], ["O", 0.5442, 0.2853, 0.5024], ["O", 0.6794, 0.4926, 0.5126], ["Si", 0.9208, 0.0192, 0.6612], ["Si", 0.6578, 0.5971, 0.734], ["Si", 0.0713, 0.3688, 0.7155], ["Si", 0.8312, 0.0708, 0.5136], ["O", 0.2061, 0.1535, 0.6169], ["O", 0.5514, 0.4546, 0.6263], ["O", 0.7854, 0.3732, 0.8053], ["O", 0.2429, 0.5094, 0.8068], ["O", 0.0965, 0.6493, 0.533], ["O", 0.3393, 0.5511, 0.6115], ["O", 0.3204, 0.6574, 0.7483], ["O", 0.9014, 0.7921, 0.6016], ["O", 0.3713, 0.3632, 0.4249], ["O", 0.0811, 0.9109, 0.561], ["O", 0.9401, 0.4363, 0.7109], ["O", 0.7582, 0.2385, 0.7345], ["O", 0.7114, 0.6751, 0.4563], ["O", 0.8411, 0.7647, 0.8377], ["Hf", 0.2993, 0.7261, 0.6106], ["Si", 0.7004, 0.3353, 0.7668], ["Si", 0.9485, 0.9232, 0.5772], ["O", 0.1124, 0.057, 0.7865], ["Si", 0.1543, 0.9571, 0.8201], ["Si", 0.7176, 0.0462, 0.9141], ["O", 0.7061, 0.2104, 0.4498]]}, "definitions": "The barrier for holes is the channel's valence edge less the insulator's, and that for electrons is the insulator's conduction edge less the channel's. By our own rule, the glass's valence edge passes over one filled level for every 20 anions, which in oxides usually puts it 0.2 to 0.7 eV under the highest, and with nitrogen can put it further. Its conduction edge passes over up to as many empty levels that are spread over fewer than ten atoms.", "run_times": ["r²SCAN and HSE06 on the channel's crystal in our DFT code (8 atoms): 26 s on 16 vCPUs (Intel Xeon).", "melt, quench and vibrations of the glass with PET-MAD, 6 runs (114 atoms): 2,569 to 2,647 s each on 4 vCPUs (AMD EPYC).", "r²SCAN relaxation of the glass in our DFT code, 6 runs (114 atoms): 123 to 323 s each on 16 vCPUs (AMD EPYC, Intel Xeon).", "levels of the glass in our DFT code, once with HSE06 and twice with dielectric-dependent PBE0, 6 runs (114 atoms): 223 to 369 s each on 16 vCPUs (AMD EPYC, Intel Xeon).", "melt and quench of the insulator on the channel with PET-MAD, 10 runs (230 atoms): 730 to 1,967 s each on 16 vCPUs (AMD EPYC, Intel Xeon).", "r²SCAN relaxation of the stack in our DFT code, 10 runs (230 atoms): 109 to 243 s each on 16 vCPUs (AMD EPYC, Intel Xeon)."]}